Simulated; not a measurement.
{"material": "amorphous Nb₀.₉In₀.₁O₂.₄ on 4H-SiC", "family": "amorphous insulators on GaN and silicon carbide", "design": {"channel": "4H-SiC", "host": "Nb", "guest": "In", "share": 0.1, "nitrogen": 0}, "what": "one cell of amorphous Nb₀.₉In₀.₁O₂.₄", "formula": "In3Nb27O72", "method": "Quenched from the melt with the learned potential PET-MAD, which also gave the vibrations, and relaxed with its cell in r²SCAN (our DFT code). The gap with vibrations is from one snapshot, so its difference from the gap at rest is noisy. A gap is at Γ. It passes over one filled level for every 20 anions, and up to as many empty ones that are spread over fewer than ten atoms. Our DFT code is version 0.2.0, and VASP is version 6.6.1, in our patched build r10. PET-MAD gives forces in two ways, as the gradient of its energy and by a quicker direct prediction, which needn't agree with it. This cell was quenched with the gradient, and the glasses in the method's own check against measurements with the direct forces. The optical permittivity is from r²SCAN in VASP.", "check_against_measurements": {"summary": "Barriers for holes were compared with 18 photoemission values from three groups, mostly of simple oxides on GaN. A change of insulator within one group's values was 0.63 eV off, against 1.03 eV for predicting no change, but among the metal oxides alone it was hardly better than predicting no change. Barriers for electrons failed the same check (1.6 eV off, no better than no change), and oxynitrides, the interface's own dipole and the other properties are unchecked.", "properties": {"barrier for holes": {"bar": "missed, with an error in a change of 0.63 eV, where 0.5 was allowed and predicting no change gives 1.03", "least_change_taken_as_resolved": "0.65 eV"}}, "failed": {"barrier for electrons": "an error in a change of 1.63 eV, against a bar of 0.50 and 1.60 for predicting no change"}}, "known_limit": "Against 12 measured cases on GaN and SiC, ten of this method's conduction edges were within about 0.8 eV, as often high as low. MgO's was about 3 eV too low, and that of an oxide of Al and Ti 1.5 eV too high. So a change in the barrier for electrons between insulators was no better than predicting none.", "caveats": ["By our own rule, a cell is partly crystallised if its cations' strongest Bragg peak is over half a perfect crystal's. Glassy ones have 0.15 to 0.4 of it, and some lie between.", "The hybrid's gaps of these glasses can miss those of real films by about 2 eV either way. Silica's is 9.9 eV against a measured 8.9 (Afanas'ev and Stesmans, 2000), and MgO's barriers on GaN are 2.3 eV for holes and 0.1 for electrons, against a measured 1.2 and 2.8 (Supardan and colleagues, 2019)."], "quench_ps": 13.8, "partly_crystallised": false, "density_g_cm3": 3.89, "optical_permittivity_zz": 3.839, "gap_ev": {"r2scan": 3.552, "hse06": 4.579, "dielectric_dependent_pbe0": 5.438, "dielectric_dependent_pbe0_with_vibrations": 4.986}, "cations": {"In": {"anions_around": 5.333, "median_bond_angstrom": 2.132}, "Nb": {"anions_around": 5.296, "median_bond_angstrom": 1.953}}, "largest_force_left_ev_angstrom": 0.036, "structure_from_learned_potential": {"lattice_angstrom": [[11.976, 0.0, 0.0], [0.0, 11.976, 0.0], [0.0, 0.0, 11.976]], "sites_fractional": [["O", 0.3746, 0.0336, 0.9003], ["Nb", 0.8578, 0.2049, 0.4116], ["Nb", 0.3018, 0.8909, 0.5324], ["Nb", 0.4549, 0.8817, 0.92], ["O", 0.5483, 0.9203, 0.7901], ["O", 0.4704, 0.6084, 0.4794], ["O", 0.7298, 0.9072, 0.6613], ["Nb", 0.7512, 0.9222, 0.2108], ["Nb", 0.6511, 0.6415, 0.8811], ["O", 0.9475, 0.9915, 0.7667], ["O", 0.2297, 0.5719, 0.2941], ["O", 0.3951, 0.8636, 0.6621], ["Nb", 0.1217, 0.2582, 0.1406], ["Nb", 0.982, 0.5459, 0.4882], ["O", 0.4296, 0.2732, 0.8919], ["O", 0.8908, 0.1517, 0.5845], ["O", 0.524, 0.4366, 0.6651], ["O", 0.5605, 0.0414, 0.5781], ["Nb", 0.2063, 0.4482, 0.6755], ["O", 0.915, 0.3357, 0.4644], ["Nb", 0.5585, 0.1549, 0.4689], ["In", 0.2394, 0.425, 0.3842], ["O", 0.9088, 0.4832, 0.6245], ["O", 0.1206, 0.7921, 0.8268], ["O", 0.6785, 0.0706, 0.1592], ["O", 0.5075, 0.9311, 0.0551], ["O", 0.9334, 0.7354, 0.6996], ["O", 0.3198, 0.4428, 0.5541], ["O", 0.3144, 0.8173, 0.9428], ["Nb", 0.5337, 0.7302, 0.4107], ["O", 0.4409, 0.7125, 0.2769], ["O", 0.6197, 0.7621, 0.5653], ["Nb", 0.7612, 0.2535, 0.8357], ["O", 0.4144, 0.4134, 0.3598], ["O", 0.6315, 0.3415, 0.8509], ["O", 0.8113, 0.2431, 0.2629], ["O", 0.1733, 0.1115, 0.2027], ["Nb", 0.1844, 0.9601, 0.1977], ["O", 0.1705, 0.6114, 0.6743], ["O", 0.7576, 0.8302, 0.0906], ["O", 0.1687, 0.6342, 0.9948], ["O", 0.9837, 0.113, 0.3842], ["Nb", 0.0767, 0.513, 0.9581], ["O", 0.1062, 0.3991, 0.0594], ["O", 0.9336, 0.5693, 0.9621], ["O", 0.9112, 0.914, 0.534], ["Nb", 0.5522, 0.8949, 0.635], ["O", 0.1273, 0.3179, 0.6621], ["O", 0.5965, 0.9052, 0.2645], ["In", 0.9558, 0.3085, 0.6454], ["O", 0.9452, 0.5431, 0.3394], ["O", 0.0343, 0.6868, 0.5141], ["Nb", 0.9338, 0.957, 0.386], ["O", 0.7746, 0.7443, 0.8829], ["O", 0.8563, 0.841, 0.3042], ["O", 0.4541, 0.1419, 0.1062], ["O", 0.844, 0.6483, 0.1673], ["O", 0.7505, 0.3432, 0.67], ["O", 0.1062, 0.4685, 0.8182], ["Nb", 0.4783, 0.4419, 0.4952], ["O", 0.7123, 0.5832, 0.0019], ["O", 0.5135, 0.5368, 0.881], ["O", 0.742, 0.119, 0.7622], ["O", 0.3492, 0.9599, 0.2274], ["O", 0.3253, 0.4252, 0.773], ["Nb", 0.4859, 0.4074, 0.8102], ["Nb", 0.791, 0.5942, 0.3055], ["Nb", 0.084, 0.7418, 0.6719], ["O", 0.7753, 0.2101, 0.9898], ["O", 0.1454, 0.9442, 0.0469], ["O", 0.9909, 0.7793, 0.0176], ["Nb", 0.3686, 0.1648, 0.9786], ["O", 0.54, 0.747, 0.9196], ["O", 0.1594, 0.8625, 0.6047], ["Nb", 0.845, 0.0237, 0.673], ["O", 0.5076, 0.1116, 0.3284], ["Nb", 0.8174, 0.156, 0.1323], ["O", 0.3, 0.0298, 0.4974], ["O", 0.9053, 0.2991, 0.8133], ["Nb", 0.1532, 0.7948, 0.9762], ["O", 0.0773, 0.9222, 0.3043], ["O", 0.6693, 0.7013, 0.344], ["Nb", 0.4951, 0.0119, 0.2002], ["O", 0.7222, 0.4745, 0.2737], ["O", 0.2273, 0.2142, 0.0205], ["O", 0.4675, 0.8647, 0.4676], ["O", 0.2568, 0.7921, 0.4063], ["O", 0.9763, 0.2158, 0.1189], ["O", 0.7933, 0.03, 0.3647], ["Nb", 0.2844, 0.7107, 0.2791], ["O", 0.8077, 0.6111, 0.4969], ["O", 0.1156, 0.4657, 0.5028], ["O", 0.6996, 0.2102, 0.4633], ["Nb", 0.7374, 0.4827, 0.6135], ["Nb", 0.8534, 0.7053, 0.0192], ["In", 0.7998, 0.7601, 0.5945], ["O", 0.6989, 0.5846, 0.7269], ["O", 0.6401, 0.457, 0.4898], ["O", 0.2154, 0.7837, 0.1605], ["O", 0.1579, 0.3243, 0.2734], ["O", 0.4795, 0.272, 0.5197], ["O", 0.8812, 0.016, 0.1533]]}, "structure_after_r2scan": {"lattice_angstrom": [[11.687, -0.041, -0.191], [-0.041, 12.695, -0.363], [-0.191, -0.363, 11.537]], "sites_fractional": [["O", 0.3578, 0.0302, 0.8839], ["Nb", 0.856, 0.209, 0.4195], ["Nb", 0.3086, 0.8869, 0.5586], ["Nb", 0.4307, 0.8848, 0.8805], ["O", 0.5832, 0.9407, 0.8048], ["O", 0.5009, 0.5866, 0.4948], ["O", 0.743, 0.9314, 0.6326], ["Nb", 0.763, 0.929, 0.2099], ["Nb", 0.6215, 0.6425, 0.8807], ["O", 0.9525, 0.0201, 0.7814], ["O", 0.218, 0.5844, 0.2957], ["O", 0.4017, 0.881, 0.7044], ["Nb", 0.1246, 0.2607, 0.1188], ["Nb", 0.9627, 0.518, 0.4898], ["O", 0.4398, 0.2553, 0.8581], ["O", 0.9073, 0.1687, 0.5886], ["O", 0.5443, 0.4191, 0.6617], ["O", 0.5419, 0.0462, 0.5827], ["Nb", 0.2104, 0.4527, 0.6713], ["O", 0.8979, 0.3454, 0.4699], ["Nb", 0.5495, 0.1496, 0.4715], ["In", 0.2325, 0.4407, 0.3688], ["O", 0.9039, 0.4822, 0.642], ["O", 0.1089, 0.7399, 0.8353], ["O", 0.6808, 0.0621, 0.1497], ["O", 0.5003, 0.9309, 0.0275], ["O", 0.9347, 0.7675, 0.6871], ["O", 0.3247, 0.4439, 0.5452], ["O", 0.3046, 0.8154, 0.93], ["Nb", 0.5406, 0.7165, 0.4467], ["O", 0.439, 0.7086, 0.3074], ["O", 0.6189, 0.7607, 0.6101], ["Nb", 0.7651, 0.2507, 0.8394], ["O", 0.4092, 0.4206, 0.3344], ["O", 0.641, 0.3451, 0.8635], ["O", 0.802, 0.2391, 0.2625], ["O", 0.1747, 0.1157, 0.1685], ["Nb", 0.1957, 0.9752, 0.181], ["O", 0.1836, 0.6034, 0.665], ["O", 0.7677, 0.8389, 0.0792], ["O", 0.1625, 0.6246, 0.0229], ["O", 0.9914, 0.138, 0.3761], ["Nb", 0.0664, 0.5137, 0.9639], ["O", 0.0944, 0.3957, 0.0495], ["O", 0.9195, 0.5684, 0.9731], ["O", 0.9638, 0.9646, 0.5341], ["Nb", 0.5829, 0.9154, 0.6499], ["O", 0.1302, 0.3276, 0.6619], ["O", 0.6041, 0.9071, 0.2474], ["In", 0.9561, 0.3192, 0.6678], ["O", 0.9141, 0.5192, 0.3353], ["O", 0.0199, 0.6541, 0.5195], ["Nb", 0.9585, 0.9854, 0.3797], ["O", 0.7707, 0.7181, 0.8625], ["O", 0.8739, 0.8641, 0.3052], ["O", 0.4643, 0.1392, 0.0823], ["O", 0.8381, 0.6638, 0.1817], ["O", 0.7604, 0.3368, 0.6766], ["O", 0.1028, 0.4828, 0.8153], ["Nb", 0.4769, 0.4245, 0.477], ["O", 0.6771, 0.6314, 0.0253], ["O", 0.5145, 0.5244, 0.887], ["O", 0.7482, 0.1312, 0.7431], ["O", 0.3573, 0.9728, 0.2079], ["O", 0.3327, 0.4242, 0.7725], ["Nb", 0.4943, 0.3947, 0.8078], ["Nb", 0.7736, 0.601, 0.3115], ["Nb", 0.0852, 0.7257, 0.6664], ["O", 0.7623, 0.1936, 0.9885], ["O", 0.1398, 0.9272, 0.0337], ["O", 0.9865, 0.7699, 0.0272], ["Nb", 0.3734, 0.1635, 0.9547], ["O", 0.5191, 0.7509, 0.8723], ["O", 0.1686, 0.8422, 0.6305], ["Nb", 0.8677, 0.0371, 0.6614], ["O", 0.5137, 0.1008, 0.3231], ["Nb", 0.8238, 0.1516, 0.1303], ["O", 0.2917, 0.0151, 0.5251], ["O", 0.9131, 0.2995, 0.8404], ["Nb", 0.1479, 0.7757, 0.9889], ["O", 0.1022, 0.9477, 0.3046], ["O", 0.6777, 0.7208, 0.3745], ["Nb", 0.5135, 0.0106, 0.1731], ["O", 0.6729, 0.5136, 0.2561], ["O", 0.2382, 0.2299, 0.0008], ["O", 0.4692, 0.8498, 0.4984], ["O", 0.2527, 0.7931, 0.4221], ["O", 0.9741, 0.2139, 0.1033], ["O", 0.8039, 0.0435, 0.3682], ["Nb", 0.2797, 0.7152, 0.2877], ["O", 0.7862, 0.5835, 0.5083], ["O", 0.1088, 0.4561, 0.4949], ["O", 0.6965, 0.1972, 0.4763], ["Nb", 0.7236, 0.4605, 0.6124], ["Nb", 0.8411, 0.7048, 0.0253], ["In", 0.7786, 0.7071, 0.6631], ["O", 0.686, 0.5719, 0.7259], ["O", 0.6424, 0.418, 0.4726], ["O", 0.2231, 0.7911, 0.164], ["O", 0.1653, 0.3224, 0.2594], ["O", 0.4647, 0.2698, 0.4986], ["O", 0.8929, 0.0214, 0.1567]]}, "run_times": ["r²SCAN and HSE06 on the channel's crystal in our DFT code (8 atoms): 8 s on 16 vCPUs (Intel Xeon).", "melt and quench of the insulator on the channel with PET-MAD, 10 runs (275 atoms): 1,117 to 1,747 s each on 16 vCPUs (AMD EPYC, Intel Xeon).", "r²SCAN relaxation of the stack in our DFT code, 10 runs (371 atoms): 229 to 821 s each on 16 vCPUs (AMD EPYC, Intel Xeon).", "melt, quench and vibrations of the glass with PET-MAD, on its energy's gradient, 6 runs (102 atoms): 1,635 to 1,977 s each on 4 vCPUs (Intel Xeon).", "r²SCAN relaxation of the glass in our DFT code, 6 runs (102 atoms): 165 to 1,080 s each on 16 vCPUs (AMD EPYC, Intel Xeon).", "levels of the glass in our DFT code, once with HSE06 and twice with dielectric-dependent PBE0, 6 runs (102 atoms): 280 to 398 s each on 16 vCPUs (AMD EPYC)."]}